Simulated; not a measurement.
{"film": "amorphous InGaZnO₄", "defect": "an oxygen vacancy", "method": "Plane-wave PAW DFT in VASP 6.6.1, with the potentials In_d, Ga_d_GW, Zn, O and H, at 450 eV, in a periodic amorphous cell of about 72 metal atoms, made self-consistent at the one k-point (¼, ¼, ¼). Each run begins with a rough one in PBEsol, which in a charged cell gives a BRMIX warning, as it starts from neutral atoms. Every run is a single point at a structure that r²SCAN relaxed in our DFT code, in a cell that a learned potential had quenched. A defect's structure is a minimum from a search about one site. It needn't be the lowest there, nor its charge the stable one. The cell has one defect for about 100 O, and a uniform background cancels any charge. Its O are matched to the perfect film's by the least movement, which also names any vacant site, and a distance from the defect is from the nearest of that site and its H. r²SCAN and LAK are meta-GGAs, and HSE06 is a screened hybrid. A quadrupole coupling, as NMR sees it, is C_Q = eQV_zz/h, where V_zz is the largest principal value in size of the electric field gradient at the nucleus, with the atoms at rest and no spin. η is that tensor's asymmetry, from 0 to 1, and near 1 the sign of C_Q means little. Q is 2.85783 for ²H, −25.58 for ¹⁷O, 772 for ¹¹⁵In, 107 for ⁷¹Ga and 122 for ⁶⁷Zn, in mb (Pyykkö, Mol. Phys. 116, 1328, 2018), the last good to 8%. The cores are frozen, so their polarisation is left out. The atoms described are any H, any hydroxyl's O, the nearest metal to any H on metal and, where electrons are trapped, the nearby metal or pair of metals whose spheres gain most s electrons in r²SCAN. Beside an H, those must also match the metals that hold the electrons in our DFT code. If that leaves no O or no metal, the most changed one is added, which is that within 4 Å whose 1s level the defect moves most, up or down. In, Ga and Zn count as bonded to O within 2.65, 2.35 and 2.5 Å, and to H within 2.45, 2.2 and 2.25, and H to O within 1.3.", "film's_making": "The film is modelled by 8 cubic, periodic and stoichiometric cells of 168 atoms, with no surface and no hydrogen of their own. A learned potential cooled each from a melt, at 10 K/ps from 1,900 to 700 K, at no pressure. r²SCAN relaxed the cells to zero pressure, though a cube keeps a shear stress of about 1 GPa, and aged them: it put a vacancy (neutral, and +2) or a proton at each O, or a hydride beside each metal atom, relaxed, undid that and relaxed again, and kept any form that was over 0.04 eV lower with no O–O or metal–metal bond. A wider search can still find lower ones. A sputtered or ALD film isn't made so, and its structure may differ.", "known_errors": "Against PySCF's r²SCAN with all electrons in 11 small molecules, the gradients at In, Ga and Zn were on average 10 to 12% too small with the usual potentials, and 2 to 4% with semicore ones, which free the next s and p shells. With either they were about 4% too small at O, and 3% too large at H. In four cells of amorphous InGaZnO₄, semicore potentials raised In's by 10%, Ga's by 9% and Zn's by 4%. No value here is corrected for that. In five defects' cells with the usual potentials, a cutoff of 600 eV or four k-points moved an element's in r²SCAN by under 1% on average. No larger cell was tried, and no second code has repeated a film.", "lab_check": "Against seven measured couplings of Zn, Ga and O in crystalline oxides and hydroxides, r²SCAN's median miss was 20%, which misses our bar of 15%, LAK's 20% and HSE06's 18%. r²SCAN's were 20 to 26% too small at three Ga, 43% at the one Zn, and up to 17% too large at three O. With semicore potentials, which we tried afterwards, its median miss was 18%. We found none at In or H, or in a film.", "series": "Quadrupole couplings: oxygen vacancies in amorphous InGaZnO₄", "cell": {"name": "cell 2, site 132", "atoms_with_no_defect": "In24 Ga24 Zn24 O96", "side_Å": 12.93, "film's_density_g/cm³": 5.84}, "charge": "0", "metals_about_the_vacant_site_in_the_perfect_film": "Ga2Zn", "atoms_within_4_Å_of_the_defect_or_described_below,_by_their_numbers_in_this_cell,_xyz_in_Å": "the vacant site: 0.00 0.00 0.00; In 1: 2.00 0.36 0.41; Zn 58: 0.60 -1.89 0.68; Ga 25: -0.97 -0.50 -1.92; O 101: -0.71 -1.96 -0.79; O 108: -2.10 0.75 -1.12; O 140: 1.18 2.35 0.12; Ga 47: -0.12 2.52 1.40; O 114: 0.41 0.22 -2.89; O 137: -0.16 1.21 2.71; In 6: -2.99 0.78 0.82; O 87: -2.50 -0.89 1.86; Zn 65: 2.00 1.04 -2.39; Zn 67: -0.98 -0.72 3.08; O 149: -1.85 2.72 0.75; O 109: -0.04 -2.32 2.49; O 155: 3.36 0.78 -1.13; Zn 56: -2.10 2.71 -1.29; Zn 60: 1.65 0.46 3.32; O 79: 2.23 -3.10 0.41; O 117: 3.19 -0.29 2.15; O 82: -2.20 -1.23 -3.09", "about_this_form": ["In r²SCAN this form's highest filled level lies 0.3 to 0.7 eV under the conduction edge. ", "Zn 65 gains under 0.2 e of Bader charge in our DFT code's r²SCAN, or a tenth of the two trapped electrons, so it isn't counted as sharing them."], "nuclei": [{"nucleus": "¹⁷O of atom 101", "is": "the most changed O within 4 Å", "neighbours_(and_how_many_O_each_metal_has)": "Ga at 1.86 Å (4 O), Zn at 1.97 Å (3 O), In at 2.06 Å (5 O)", "from_the_defect_Å": 2.23, "in_the_perfect_film": "Ga at 1.91 Å (5 O), Zn at 1.99 Å (4 O), In at 2.01 Å (5 O)", "moved_from_there_Å": 0.36, "in_the_perfect_film_in_r²SCAN": {"C_Q_MHz": 4.61, "η": 0.58}, "C_Q_MHz": {"r²SCAN": 5.71, "LAK": 5.23, "HSE06": 5.96}, "η": {"r²SCAN": 0.34, "LAK": 0.36, "HSE06": 0.35}}, {"nucleus": "¹¹⁵In of atom 1", "is": "a metal with a share of the trapped electrons", "neighbours": "O at 2.10, 2.18 and 2.20 Å; nearest metal Zn at 2.66 Å", "from_the_defect_Å": 2.08, "in_the_perfect_film": "O at 2.09, 2.10, 2.23, 2.24 and 2.25 Å; nearest metal Zn at 3.02 Å", "moved_from_there_Å": 1.75, "s_electrons_gained_in_r²SCAN": 0.21, "in_the_perfect_film_in_r²SCAN": {"C_Q_MHz": 304, "η": 0.31}, "C_Q_MHz": {"r²SCAN": -277, "LAK": -289, "HSE06": -302}, "η": {"r²SCAN": 0.54, "LAK": 0.49, "HSE06": 0.52}}, {"nucleus": "⁶⁷Zn of atom 65", "is": "a metal that gains s electrons but holds little of the trapped ones", "neighbours": "O at 1.85, 1.88 and 1.95 Å; nearest metal In at 2.89 Å", "from_the_defect_Å": 3.29, "in_the_perfect_film": "O at 1.90, 1.98, 2.10 and 2.19 Å; nearest metal Ga at 3.10 Å", "moved_from_there_Å": 0.59, "s_electrons_gained_in_r²SCAN": 0.06, "in_the_perfect_film_in_r²SCAN": {"C_Q_MHz": -31.8, "η": 0.63}, "C_Q_MHz": {"r²SCAN": 50.2, "LAK": 50.9, "HSE06": 51.1}, "η": {"r²SCAN": 0.5, "LAK": 0.49, "HSE06": 0.55}}], "other_atoms_within_4_Å": {"columns": "the atom (and its neighbours), its distance from the defect in Å, C_Q in MHz in the perfect film in r²SCAN, the same here in r²SCAN, LAK and HSE06, and η here in r²SCAN", "rows": ["Zn 58 (3 O, was 4 O) 2.10 16.2 13.2 12.6 12.3 0.71", "Ga 25 (4 O, was 5 O) 2.21 10.5 -9.2 -9.2 -9.7 0.92", "O 108 (InGaZn, was InGaZn2) 2.49 2.57 4.08 3.84 4.28 0.67", "O 140 (In2Ga, was In2GaZn) 2.63 -2.20 4.17 3.81 4.36 0.19", "Ga 47 (4 O) 2.89 8.6 17.6 17.7 18.4 0.80", "O 114 (GaZn2) 2.93 4.85 5.44 4.96 5.65 0.67", "O 137 (GaZn3) 2.98 2.59 -3.56 -3.42 -3.72 0.45", "In 6 (5 O) 3.20 175 155 153 165 0.68", "O 87 (InGaZn) 3.24 5.36 5.37 5.01 5.61 0.97", "Zn 67 (4 O) 3.31 -23.8 24.0 24.2 24.6 0.82", "O 149 (InGaZn2) 3.38 -2.41 -2.39 -2.25 -2.47 0.24", "O 109 (Zn4) 3.41 1.69 1.85 1.78 1.83 0.33", "O 155 (InZn2, was InGaZn2) 3.63 -2.79 1.58 1.38 1.71 0.57", "Zn 56 (4 O) 3.66 -19.4 19.8 20.2 20.1 0.86", "Zn 60 (4 O) 3.73 21.4 -24.9 -25.2 -25.5 0.94", "O 79 (InGaZn2) 3.84 2.06 1.48 1.31 1.60 0.59", "O 117 (In3Zn, was In2Zn) 3.86 4.65 -2.54 -2.38 -2.79 0.88", "O 82 (InGaZn) 3.99 -4.81 4.72 4.40 4.94 0.80"]}, "run_times": ["r²SCAN ground state, with core levels and field gradients, in VASP, 2 runs (167 to 168 atoms): 707 to 1,333 s each on 16 vCPUs (AMD EPYC).", "LAK ground state, with core levels and field gradients, in VASP (167 atoms): 943 s on 16 vCPUs (Intel Xeon).", "HSE06 ground state, with core levels and field gradients, in VASP (167 atoms): 3,075 s on 16 vCPUs (Intel Xeon)."]}